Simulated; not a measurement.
{"property": "XPS core-level shifts at a defect", "host": "bixbyite In₂O₃", "formula": "In2O3", "space_group": "Ia-3", "defect": "N on a site of O next to Sn on a site of In", "symbol": "N_O–Sn_In(0)", "charge": 0, "series": ["Core-level shifts of N in bixbyite In₂O₃", "Core-level shifts of Sn in bixbyite In₂O₃", "Core-level shifts of the host's atoms around a guest on a site of O next to Sn on a site of In in bixbyite In₂O₃"], "method": "Every value is calculated by DFT, and not measured, in the plane-wave PAW program VASP 6.6.1. The cell has 160 sites, on a lattice from r²SCAN in our DFT code, with one mean-value k-point, a cutoff of 410 eV and the PAW files In_d, N, O and Sn_d. The start is the lowest state of this charge in an earlier search of many sites, shapes and spins, in r²SCAN and HSE06. Its relaxation is in the meta-GGA r²SCAN, as a closed shell. That state's bonds, charges and core levels are used to choose at most three atoms, within 5.5 Å of the defect. On that structure, r²SCAN, the screened hybrid HSE06 and the GGA PBEsol give each one's binding energy as the difference of two total energies (ΔSCF), without and with a whole core hole. Its electron leaves the cell, the valence electrons relax, and the atoms and the other core electrons are held. The hole has no spin, and there is no spin–orbit coupling. Such an energy holds a constant of the PAW file, so only its shift is given, from a reference in the same supercell. Our own code aligns each cell with the perfect one by its far atoms' core levels, and takes out the potential of a charged defect's images, as Kumagai and Oba's point charges (Phys. Rev. B 89, 195205) in the crystal's calculated static permittivity. Bader charges are from critic2, with the smooth valence density summed in the whole density's basins, so they can differ from all-electron ones. The warm-ups start from neutral atoms' density, which in a charged cell draws a harmless warning from VASP's mixer (BRMIX).", "definitions": "A positive shift is to a higher binding energy. It's that between two peaks of one sample, with one Fermi level, in the limit of few defects. A defect that moves the Fermi level also moves all the peaks together, which isn't counted. A charged defect's own potential is counted, with no screening by free carriers or by a nearby defect of the other sign. The initial-state part is from the Kohn–Sham core level in the ground state, and the screening part is the rest, which is negative where the electrons screen the hole better than at the reference. The final state is the one that an SCF with a closed shell reached, and there are no satellites, widths or intensities. Few atoms lie beside a dilute defect, so a shift doesn't show that its peak could be seen. A small v is a vacancy.", "lab_check": "This method missed its lab check, whose mark was a mean miss of 25%. On 36 shifts of a host's atom with one or two known bonds changed, r²SCAN's mean miss was 0.63 eV, or 56% of the measured shifts' mean size (59% in HSE06 and 52% in PBEsol). Of the 34 that were measured at 0.3 eV or more, it gave 33 the right sign and 1 almost no shift, but it gave the smaller shift of Si–H in silicon the wrong sign. All are lines of O, C, Si, Ge or As, so no metal's line was checked, and none was measured at a lone defect in a bulk crystal. They are of the same bond at a surface, at an interface or in a film, where its strain, screening and charge differ. Our shift was too large in 13 of the 14 where our defect was charged (mostly O–H), and too small in 15 of the 22 where it was neutral. On 6 shifts between two forms of a guest, mostly in heavily doped or implanted samples, r²SCAN's mean miss was 2.55 eV (89%), with every sign right. Most of that miss is from two shifts in SiO₂ between forms of opposite charge, which it made about 2.5 times too large.", "known_error": "In our tests in r²SCAN, a cell about twice as large moved 35 shifts at 16 charged defects by a mean 0.02 eV (1.5% of their mean size) and at most 0.08, and 12 shifts at 6 neutral ones by a mean 0.04 eV (6%) and at most 0.15, at a deep defect in silicon. A cutoff of 600 eV with harder PAW files for the light elements moved 20 shifts by a mean 0.01 eV (0.7%). Like atoms' core levels in the perfect cells differ by up to 0.04 eV, and mostly by under 0.01, so a shift of under 0.1 eV means little. Searching 61 defects again, with three times the random moves, found a lower state at 7 of their 183 stable charges (4%).", "lines": [{"line": "N 1s", "atom": "N1", "which": "the defect's own N", "neighbours_in_r²SCAN": "1 Sn at 2.07 Å and 3 In at 2.12 to 2.19 Å", "Bader_charge_in_r²SCAN_e": -1.51, "against": "the line of N_O(-1) in the same crystal", "shift_eV": {"r²SCAN": 0.72, "HSE06": 0.74, "PBEsol": 0.66}, "agreement_between_methods": "The three methods agree on the sign. They span 0.08 eV, or 11% of their mean size.", "parts_in_r²SCAN_eV": {"initial_state": 0.66, "screening": 0.06}, "alignment_and_images_included_in_r²SCAN_eV": 0.3, "reference_sites_in_r²SCAN": [{"neighbours": "4 In at 2.09 to 2.16 Å", "Bader_charge_e": -1.5}]}, {"line": "Sn 3d", "atom": "Sn2", "which": "the defect's own Sn", "neighbours_in_r²SCAN": "1 N at 2.07 Å and 5 O at 2.12 to 2.13 Å", "Bader_charge_in_r²SCAN_e": 2.4, "against": "the line of Sn_In(+1) in the same crystal", "shift_eV": {"r²SCAN": -0.73, "HSE06": -0.75, "PBEsol": -0.67}, "agreement_between_methods": "The three methods agree on the sign. They span 0.08 eV, or 11% of their mean size.", "parts_in_r²SCAN_eV": {"initial_state": -0.61, "screening": -0.12}, "alignment_and_images_included_in_r²SCAN_eV": -0.28, "reference_sites_in_r²SCAN": [{"neighbours": "6 O at 2.09 Å", "Bader_charge_e": 2.49}]}, {"line": "In 3d", "atom": "In6", "which": "the In whose bonds the defect changes most, or one of several such, which is on or near a site of its own, 2.1 Å from the nearest part of the defect", "neighbours_in_r²SCAN": "1 N at 2.12 Å and 5 O at 2.17 to 2.27 Å", "Bader_charge_in_r²SCAN_e": 1.87, "against": "the line of In on the same kind of site in the perfect crystal", "shift_eV": {"r²SCAN": -0.31, "HSE06": -0.32, "PBEsol": -0.27}, "shift_from_the_mean_line_of_all_its_sites_eV": {"r²SCAN": -0.3, "HSE06": -0.31, "PBEsol": -0.26}, "agreement_between_methods": "The three methods agree on the sign. They span 0.05 eV, or 17% of their mean size.", "parts_in_r²SCAN_eV": {"initial_state": -0.2, "screening": -0.11}, "alignment_and_images_included_in_r²SCAN_eV": 0.02, "reference_sites_in_r²SCAN": [{"share": 0.25, "neighbours": "6 O at 2.18 Å", "Bader_charge_e": 1.94, "shift_from_the_mean_eV": -0.04}, {"is_this_atom's": true, "share": 0.75, "neighbours": "6 O at 2.13 to 2.23 Å", "Bader_charge_e": 1.93, "shift_from_the_mean_eV": 0.01}]}], "structure_in_r²SCAN": {"shape": "One N lies on a 4-fold site of O, with 1 Sn at 2.07 Å and 3 In at 2.12 to 2.19 Å. One Sn lies on a 6-fold site of In, with 1 N at 2.07 Å and 5 O at 2.12 to 2.13 Å. Those two atoms are 2.07 Å apart. The site of In that holds Sn is of kind 1 of 2, which has 6 O at 2.18 Å in the perfect crystal.", "largest_force_eV_per_Å": 0.03, "nearest_and_most_shifted_atoms": {"columns": "atom, x, y and z (Å from the defect's middle), Bader charge (e), and initial-state shift (eV; In 3d, N 1s, O 1s and Sn 3d) from its own site in the perfect crystal, or for one of the defect's own atoms from its reference", "rows": ["N1 0.463 -0.664 -0.645 -1.51 +0.66", "Sn2 -0.463 0.664 0.646 +2.40 -0.61", "O3 0.877 2.078 -0.186 -1.30 +0.06", "O4 -1.358 2.054 1.975 -1.29 +0.29", "O5 -1.802 1.625 -0.692 -1.29 +0.23", "In6 -0.471 -1.813 -2.168 +1.87 -0.20", "O7 0.801 -0.183 2.128 -1.30 +0.05", "O8 -1.874 -0.609 1.600 -1.30 +0.23", "In9 2.031 -1.483 0.623 +1.86 -0.15", "In10 1.704 0.669 -1.856 +1.86 -0.13", "O11 3.324 -0.251 -0.771 -1.29 -0.22", "O12 0.943 -0.636 -3.499 -1.29 -0.24", "O13 -1.470 -2.991 -0.651 -1.29 -0.12", "O14 -1.838 -0.246 -2.997 -1.28 -0.09", "O15 0.956 -3.020 1.674 -1.29 -0.01", "In16 -0.460 -1.838 2.884 +1.93 +0.07", "In17 -3.010 2.898 0.687 +1.93 +0.15"]}, "references": {"N_O(-1)": "One N lies on a 4-fold site of O, with 4 In at 2.09 to 2.16 Å.", "Sn_In(+1)": "One Sn lies on a 6-fold site of In, with 6 O at 2.09 Å. The site of In that holds Sn is of kind 1 of 2, which has 6 O at 2.18 Å in the perfect crystal."}, "primitive_cell_Å": ["5.0785 5.0785 5.0785", "5.0785 -5.0785 -5.0785", "-5.0785 5.0785 -5.0785"], "supercell_matrix": [[-1, 1, 0], [-1, -1, -2], [-1, -2, -1]], "nearest_image_Å": 14.4}, "run_times": ["r²SCAN relaxation in VASP, with core levels and a triplet's single point, 3 runs (160 atoms): 752 to 1,436 s each on 16 vCPUs (AMD EPYC).", "r²SCAN relaxation of the perfect cell in VASP, with core levels and Bader charges (160 atoms): 545 s on 16 vCPUs (AMD EPYC).", "r²SCAN single point in VASP, and its Bader charges in critic2, 4 runs (160 atoms): 409 to 965 s each on 16 vCPUs (AMD EPYC).", "r²SCAN single points without a core hole and with each, in VASP, from a semilocal warm-up, 5 runs (160 atoms): 848 to 2,514 s each on 16 vCPUs (AMD EPYC, Intel Xeon).", "HSE06 single point without a core hole, in VASP, from a semilocal warm-up, 4 runs (160 atoms): 1,427 to 3,247 s each on 16 vCPUs (AMD EPYC, Intel Xeon).", "HSE06 single point with a core hole, in VASP, from a semilocal warm-up, 8 runs (160 atoms): 1,408 to 4,252 s each on 16 vCPUs (AMD EPYC, Intel Xeon).", "PBEsol single points without a core hole and with each, in VASP, from a semilocal warm-up, 5 runs (160 atoms): 307 to 1,230 s each on 16 vCPUs (AMD EPYC).", "PBEsol single point without a core hole, in VASP, from a semilocal warm-up (160 atoms): 215 s on 16 vCPUs (AMD EPYC)."]}